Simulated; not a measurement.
{"formula": "Zr12TiZn3", "space_group": "P4/mmm", "property": "orbital make-up of the electronic states", "method": {"name": "r²SCAN, with Löwdin's projections of the states", "program": "our DFT code", "known_error": "In our tests on 61 crystals, our DFT code and VASP agreed within 0.05 eV on a centre and 1 point on a share nine times in ten, but another choice of orbitals often changes a share by 10 to 60% of itself, and typically moves a centre by 0.1 eV, or by 0.3 for an early metal's d and 0.7 for a metal's p."}, "notes": ["Our DFT code projects the states on free atoms' orbitals, made orthogonal by Löwdin's method, and our own script averages over energy, so counts and shares are approximate.", "A shell's centre is the mean energy of the middle 80% of its filled states, over all its element's atoms, and its marks are the means around their 10% and 90% points. Its count includes its share of the bonds, so a formally empty shell has one too.", "In our tests against measurement (in arXiv:1505.05245 and arXiv:2007.11150), r²SCAN put the d states of Zn and Cd 1.6 to 3.2 eV too high.", "Energies are from the Fermi level, and states are counted down to −17 eV. A shell may have gaps between its marks, so its centre is a mean and needn't be a level. Weight in a distant band can pull a mark far out, and the centre too.", "Densities of states are of both spins, and are converged to about 5%, except beside narrow peaks and in dips. Those at the Fermi level are averaged over about 0.1 eV, so beside a steep edge they take in its tail.", "The rest of the states lies in shells that aren't named, such as most elements' outer s, or in no orbital, as between the atoms. Most metals' empty p shells aren't projected on, so their neighbours' counts and shares take in part of that weight."], "structure": {"cell": {"a": 4.372, "c": 17.468}, "sites": [["Zr", "1a", 0, 0, 0], ["Zr", "1b", 0, 0, 0.5], ["Zr", "2g", 0, 0, 0.255], ["Zr", "4i", 0, 0.5, 0.127], ["Zr", "4i", 0, 0.5, 0.3765], ["Ti", "1c", 0.5, 0.5, 0], ["Zn", "1d", 0.5, 0.5, 0.5], ["Zn", "2h", 0.5, 0.5, 0.2541]], "relaxed_in": "r²SCAN", "starting_structure": "a calculated one from the Alexandria database"}, "values": {"filled_shells": {"Zr 4d": {"electrons_per_atom": 3.3, "centre_eV": -1.37, "lower_mark_eV": -3.2, "upper_mark_eV": -0.3}, "Ti 3d": {"electrons_per_atom": 2.7, "centre_eV": -1.2, "lower_mark_eV": -2.3, "upper_mark_eV": -0.3}, "Zn 3d": {"electrons_per_atom": 9.9, "centre_eV": -6.79, "lower_mark_eV": -6.8, "upper_mark_eV": -6.7}}, "states_at_the_fermi_level_per_eV_per_atom": 0.93, "mean_states_per_eV_per_atom_in_ranges_from_the_fermi_level": {"−1.5 to 0 eV": 1.19, "−0.3 to 0 eV": 0.99, "0 to 0.3 eV": 0.9, "0 to 1.5 eV": 1.07}, "shares_at_the_fermi_level_percent": {"Zr 4d": 76, "Ti 3d": 7, "the rest": 17}, "states_at_the_fermi_level_per_eV_per_atom_of_its_element": {"Zr 4d": 0.95, "Ti 3d": 1.0, "Zn 3d": 0.013}}, "ground_state": {"method": "r²SCAN", "program": "our DFT code", "energy_above_hull_meV_per_atom": 50, "magnetic_order": "none"}, "notes_on_the_results": {"notes": ["Within 1.5 eV of the Fermi level the density of states, per eV and atom and averaged over about 0.1 eV, is highest (1.42) at +0.85 eV. Within 1.5 eV of the Fermi level it is lowest (0.78) at +1.40 eV."]}, "run_times": {"this_property": ["Our DFT code, r²SCAN single point with density of states (16 atoms, 192 k-points, 900-point k-mesh for the density of states): 48 s on 16 vCPUs (Intel Xeon)."]}}